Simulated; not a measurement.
{"formula": "HfTaNb2", "space_group": "Fm-3m", "property": "optical response and colour of a metal", "method": {"name": "r²SCAN", "program": "dft", "known_error": "In our tests on 21 metals, its reflectance near 633 nm missed the measured one by 4 percentage points in the median, but by 19 to 28 in copper, TiN and AuAl₂, and in an earlier test by 38 in VN."}, "notes": ["The spectrum is that of independent particles, without local fields or spin–orbit coupling. The free electrons' damping isn't calculated, but taken as 0.1 eV. The transitions between bands are smeared by 0.1 eV, and their lifetimes, which would smooth peaks and dips, are left out.", "A reflectance is a flat surface's at normal incidence, and the colour is that of its mirror reflection in daylight. They and ε are means over polarisations. The film is free-standing and has that mean ε, and the sunlight is AM1.5G. The sphere is far smaller than the wavelength, and a value for a range is a mean over photon energy. The dip is the lowest clear local minimum from 390 to 750 nm, and its place is only rough.", "The lowest plasmon is taken as the first energy at which ε₁ rises through zero with an ε₂ under 2, or under 5 if that zero is sharp. The strongest peak of energy loss can lie far higher. Over 8 eV ε₁ often grazes zero, so the plasmon can be many eV wide, and another zero could have counted. Its energy hasn't been tested against measurement."], "structure": {"cell": {"a": 6.709}, "sites": [["Hf", "4a", 0, 0, 0], ["Ta", "4b", 0.5, 0.5, 0.5], ["Nb", "8c", 0.25, 0.25, 0.25]], "relaxed_in": "r²SCAN", "starting_structure": "a calculated one from the Alexandria database"}, "values": {"unscreened_plasma_energy_of_free_electrons_eV": 7.71, "lowest_plasmon_eV": 13.2, "interband_onset_eV": null, "reflectance_percent": {"450 nm": 41, "550 nm": 40, "633 nm": 67, "650 nm": 71}, "permittivity_at_633_nm": {"ε1": -7.7, "ε2": 6.8}, "dip_in_reflectance": {"wavelength_nm": 510, "reflectance_percent": 36}, "interband_ε2": {"0.5 eV": 65, "0.75 eV": 25, "1 eV": 19, "1.25 eV": 16, "1.5 eV": 11, "2 eV": 6.1, "3 eV": 15, "5 eV": 18}, "plasmonic_quality_−ε1/ε2_at_633_nm": 1.1, "colour_CIELAB": {"L*": 73, "a*": 17, "b*": 5, "C*": 18}, "sunlight_absorbed_by_an_opaque_piece_percent": 30, "daylight_through_a_10_nm_film_percent": 47, "absorption_of_a_small_sphere_in_water_um2_per_um3": {"400 to 700 nm": 20, "700 to 1350 nm": 2.7}, "mean_interband_ε2_from_800_to_2500_nm": 22}, "ground_state": {"method": "r²SCAN", "program": "dft", "energy_above_hull_meV_per_atom": 87, "magnetic_order": "none"}, "notes_on_the_results": {"notes": ["The mean ε₁ first rises through zero at 2.30 eV, but with an ε₂ of 7.9 that is too damped to count as a plasmon. The lowest zero that is sharp, or has little loss, is the plasmon at 13.20 eV.", "Up to 8 eV, the mean ε₂ of the transitions between bands has a local peak of 20 at 4.8 eV. It is already over 1 at 0.3 eV, the lowest energy that is looked at, so no onset is given. A clear window, in which it stays under 1 just above the plasmon, is looked for only where the plasmon lies under 5 eV.", "Between 0.5 and 5 eV, a small sphere of it in water absorbs with its most prominent peak at 2.11 eV, where its cross-section for each volume is 31 μm² per μm³ and ε is −3.6 + 7.2i. The sphere's plasmon needs ε₁ near −3.5 and a small ε₂."]}, "run_times": {"this_property": ["r²SCAN single point with independent-particle optics (4 atoms, 9×9×9 k-mesh, 78 bands, k·p interpolation between the k-points): 42 s on 4 vCPUs (Intel Xeon)."]}}